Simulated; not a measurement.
{"fragment": "CO2", "formula": "CO2", "face": "Rh(111)", "about": "Part of a network of reactions for the thermal atomic layer deposition of Rh on itself. The slab was cut from the crystal at rev-vdW-DF2's lattice (a = 3.811 Å), and is 6.6 Å thick, with its lowest 50% of atoms held. In rev-vdW-DF2's tests of this slab with Cl, CO and an adatom, a finer k-mesh than the energies' moved an energy of adsorption by up to 0.01 eV (0.6%), a wider cell (where the site was the same) by 0.04 eV (2.1%), and more held layers by 0.06 eV (3.0%), where the percentages are of those energies' mean size. The clean slab has no moment in rev-vdW-DF2, but r²SCAN+rVV10 has a magnetic state that is 3 meV an atom lower, which isn't used.", "method": "Plane-wave PAW DFT. rev-vdW-DF2 made the structures and vibrations, from starts that learned potentials proposed, and r²SCAN+rVV10, optB88-vdW and RPBE are single points on those structures. optB88-vdW is close kin to rev-vdW-DF2, so their agreement shows little, and RPBE has no dispersion, so it binds large fragments too weakly. A star marks what is adsorbed. Each fragment is alone in its cell on a clean face, where a film that grows is crowded and rough. Energies are electronic, with no zero-point energy unless they say so. The slab is Rh64, with its lowest 32 atoms held, in a cell of 1.01 nm² by 22.5 Å, with a dipole correction. Its k-mesh is 2×2 shifted for structures and 3×3 shifted for energies, which are extrapolated from a Gaussian smearing of 0.2 eV. Each energy had a search for lower electronic states. rev-vdW-DF2's also tested for a magnet, and the other methods have spin only where it found one. Free molecules and solids were relaxed in rev-vdW-DF2 too, in cells and meshes of their own, and each method has one cutoff for them and the slab. Atoms count as bonded within 1.22 times the sum of their covalent radii plus 0.1 Å, and hollows of different stacking aren't told apart. Wavenumbers are with the slab held still, so by the reduced mass the stretch of a bond to one of its atoms is too low, by up to about half where that atom is much the lighter.", "search": "The learned potential PET-MAD relaxed 48 starts, which were made by docking it at random sites. It then tried 32 changes to the lowest. Another learned potential relaxed 48 more starts. DFT relaxed 5 of the proposed structures.", "known_errors": ["Against 9 binding energies of H, O and small molecules on Ru, Rh and Ir, derived from measurements, the mean absolute error was 0.33 eV (29% of the mean size) in rev-vdW-DF2, 0.49 (43%) in r²SCAN+rVV10, 0.33 (29%) in optB88-vdW and 0.29 (25%) in RPBE. In rev-vdW-DF2, all of them were too strong. RPBE's error is mostly that of NH₃ and two alkanes, which it binds too weakly or not at all. In rev-vdW-DF2, 7 differences between them of over 0.2 eV (0.61 on average) were 25% off, and 100% had the right sign. So rev-vdW-DF2 missed our pass mark (0.2 eV and 25%, with differences under 50% off and 85% right in sign). Trends between faces are barely tested. No measured case had a halogen, a precursor or a large ligand, or was on Mo or a compound.", "A random 75 early fragments were searched again, about three times as hard and from another seed. In rev-vdW-DF2 that found a state over 0.1 eV lower (3% of a mean formation energy) in 6 of them, by at most 0.8 eV. The larger ones among them had had about 50 to 65 starts on PET-MAD, where later ones have 112."], "adsorption_energy_eV": {"reaction": "CO2(g) → CO2*", "rev-vdW-DF2": -0.17, "r²SCAN+rVV10": -0.27, "optB88-vdW": -0.23, "RPBE": 0.11, "range": "0.38 eV, 195% of their mean size (0.10 eV without RPBE)", "signs": "differ, but only by RPBE's"}, "formation_energy_eV": {"reaction": "2 H2O(g) + CH4(g) → CO2* + 4 H2(g)", "rev-vdW-DF2": 1.81, "r²SCAN+rVV10": 2.06, "optB88-vdW": 1.64, "RPBE": 2.12, "range": "0.48 eV, 25% of their mean size (0.42 eV without RPBE)", "signs": "agree"}, "desorption": {"about": "Whole, by detailed balance with an ideal gas, assuming that every collision sticks with no barrier, on 15 sites a nm². It may react sooner. The adsorbate's atoms vibrate harmonically on a rigid slab, with imaginary modes and those under 50 cm⁻¹ raised to that, which understates the entropy of what is loosely bound.", "°C": [200, 300, 400], "rev-vdW-DF2_zero_point_change_on_adsorbing_eV": 0.01, "free_energy_of_adsorption_at_10_Pa_eV": {"rev-vdW-DF2": [0.77, 0.96, 1.14], "r²SCAN+rVV10": [0.67, 0.86, 1.04], "optB88-vdW": [0.71, 0.9, 1.08]}, "log10_rate_constant_per_s": {"rev-vdW-DF2": [12.3, 12.4, 12.5], "r²SCAN+rVV10": [11.3, 11.6, 11.8], "optB88-vdW": [11.7, 11.9, 12.1], "range": [1.0, 0.8, 0.7]}, "unbound_at_this_structure_or_too_weakly_bound_for_a_rate_in": ["RPBE"]}, "in_rev-vdW-DF2": {"bonded": "no bond to the slab", "bonds_to_the_slab_Å": "none, and the nearest contact is 3.27 Å", "own_bonds_Å": {"O1–C2": 1.17, "C2–O3": 1.17}, "bader_charge_e": -0.04, "bader_charges_e": {"O1": -1.1, "C2": 2.16, "O3": -1.1}, "work_function_eV": {"clean": 5.43, "with_it": 5.34}, "largest_move_of_a_slab_atom_Å": 0.0, "wavenumbers_cm-1": "19 23 28 41 48 600 623 1313 2323", "poses_and_their_eV_above_it_on_the_structures_mesh": [["no bond to the slab", 0.0], ["O to 1 Rh; C to 1 Rh", 0.02], ["C to 1 Rh; O to 1 Rh", 0.02], ["O to 2 Rh; C to 1 Rh", 0.09]], "structure_Å": "O1 0.00 0.00 3.29; C2 1.17 0.03 3.28; O3 2.34 0.06 3.27"}, "run_times": ["a search for a fragment's poses with the learned potential PET-MAD (67 atoms): 192 s on 16 vCPUs (AMD EPYC).", "relaxations with a learned potential, and not DFT (67 atoms): 5 s on one shared H100.", "rev-vdW-DF2 relaxation of a slab, 6 runs (64 to 67 atoms): 27 to 135 s each on 16 vCPUs (AMD EPYC).", "rev-vdW-DF2 single point on a slab, with a search for lower electronic states, 4 runs (64 to 67 atoms): 21 to 254 s each on 16 vCPUs (AMD EPYC).", "r²SCAN+rVV10 single point on a slab, with a search for lower electronic states, 2 runs (64 to 67 atoms): 103 to 117 s each on 16 vCPUs (AMD EPYC).", "optB88-vdW single point on a slab, with a search for lower electronic states, 2 runs (64 to 67 atoms): 38 to 43 s each on 16 vCPUs (AMD EPYC).", "RPBE single point on a slab, with a search for lower electronic states, 2 runs (64 to 67 atoms): 26 to 32 s each on 16 vCPUs (AMD EPYC).", "rev-vdW-DF2 force constants of an adsorbate by finite differences in the DFT code (67 atoms): 251 s on 16 vCPUs (AMD EPYC)."]}